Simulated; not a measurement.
{"formula": "SbAsTeSe2", "space_group": "R3m", "property": "piezoelectric response", "method": {"name": "r²SCAN+rVV10, from the Berry phases and stresses of strained cells, the Born charges and the vibrations at Γ, at 0 K, with the response to a field in r²SCAN", "program": "dft", "known_error": "In our tests of r²SCAN on three crystals like wurtzite, d₃₃ was 2 to 20% from the measured one, and a soft crystal's coefficients, or those whose electrons' and atoms' parts largely cancel, can be much further off."}, "notes": ["The coefficients are the independent ones of one domain, in Voigt's notation, with x along a and y in the plane of a and b. e is for a held strain, and d for a free crystal. Both change sign in the inverted crystal.", "The values leave out spin–orbit coupling.", "The remaining notes are on the crystal's structure and ground state.", "The ground state's two gaps alone don't show whether spin–orbit coupling has inverted the bands.", "Without spin–orbit coupling, a narrow gap in r²SCAN+rVV10 of a compound of Sb, Te, Hg or Tl can be too wide as well as too narrow.", "With spin–orbit coupling a gap in r²SCAN+rVV10 is usually too narrow, unless the bands are inverted, so it needn't be nearer the real one than the gap without."], "caution": "Some of these results are doubtful; see the notes after them.", "values": {"largest_longitudinal_e_C_per_m2": null, "largest_longitudinal_d_pC_per_N": null, "largest_shear_d_pC_per_N": null, "size_of_hydrostatic_d_pC_per_N": null, "largest_longitudinal_g_mV_m_per_N": null, "largest_thickness_coupling_k2_percent": null, "largest_shear_thickness_coupling_k2_percent": null, "largest_clamped_film_e31f_C_per_m2": null, "largest_harvesting_figure_GPa": null, "e_C_per_m2": null, "d_pC_per_N": null}, "structure": {"cell": {"a": 3.994, "c": 29.117}, "sites": [["Sb", "3a", 0, 0, 0], ["As", "3a", 0, 0, 0.2115], ["Te", "3a", 0, 0, 0.8235], ["Se", "3a", 0, 0, 0.3875], ["Se", "3a", 0, 0, 0.6035]], "relaxed_in": "r²SCAN+rVV10", "starting_structure": "a calculated one, made by putting other elements into a structure from the Materials Project or the Crystallography Open Database and relaxing it with the learned potential PET-OMat"}, "ground_state": {"method": "r²SCAN+rVV10", "program": "dft", "energy_above_hull_meV_per_atom": 6, "magnetic_order": "none"}, "notes_on_the_results": {"notes": ["The numbers that follow are only as calculated, and are too unsure to count as results. In r²SCAN+rVV10 the least direct gap is only 0.28 eV, under our limit of 0.3 eV, below which the response to a field may not be converged.", "Piezoelectric stress coefficients, with x along a and y in the plane of a and b: e₁₅ = 0.30, e₂₂ = −0.71, e₃₁ = 0.12 and e₃₃ = 0.83 C/m². Strain coefficients, for a free crystal, as calculated but too unsure to count: d₁₅ = 29.6, d₂₂ = −13.3, d₃₁ = −3.2 and d₃₃ = 25.7 pC/N.", "Elastic constants, with the atoms free and no field: C₁₁ = 99.7, C₁₂ = 24.7, C₁₃ = 20.1, C₃₃ = 37.4, C₄₄ = 18.9 and C₁₄ = −9.8 GPa.", "The longitudinal e is largest in size along (x, y, z) = (0.00, −0.92, 0.40), at +0.84 C/m². Of that, −0.03 comes from the electrons with the atoms held, and +0.87 from the atoms' shifts, to which the vibration at 49 cm⁻¹ (36% As, 23% Sb, 21% Te and 21% Se, by kinetic energy) gives +0.61.", "A plate's most nearly longitudinal thickness vibration has a coupling k² of up to 8.2%, with the plate's normal along c. Along it, the static permittivity with the cell held is 23.5, and the stiffness against stretching is 37 GPa. A shear thickness vibration's k² is up to 2.6%, with the normal along (x, y, z) = (0.00, 0.39, 0.92). Its motion is along (x, y, z) = (0.00, −0.68, 0.74), with an e of 0.52 C/m² in size and a stiffness at zero field of 20.8 GPa. The static permittivity along that normal is 55.6.", "In a film that its substrate holds in the plane, the transverse coefficient e₃₁,f, which is the charge on its faces for a stretch in the plane, is up to 1.14 C/m² in size, with the film's normal along (x, y, z) = (0.00, −1.00, 0.06). With that normal, e₃₁,f is −1.14 C/m² for a stretch along (x, y, z) = (1.00, 0.00, 0.00), against −0.17 for one across that. Of the −1.14, −0.13 comes from the electrons with the atoms held, and −1.01 from the atoms' shifts, to which the vibration at 68 cm⁻¹ (42% Sb, 33% Se and 16% As, by kinetic energy) gives −0.86. The harvesting figure e₃₁,f²/ε is up to 0.81 GPa, with the normal along (x, y, z) = (0.00, −0.44, 0.90), where e₃₁,f is 0.69 C/m² in size and the film's relative permittivity is 66.5.", "In size, the largest longitudinal d is 25.7 pC/N, along c. The largest voltage coefficient g of a plate with electrodes on its faces, which is d over the free crystal's permittivity, both along its normal, is 112 mV m/N, along c. The largest shear coefficient of any cut is 39.8 pC/N in size, with the field along a, and the shear in a plane that contains the field. The hydrostatic coefficient, which is the polarisation that an equal pressure on all sides gives, is 19.4 pC/N in size. For a field along the polar axis, in whichever sense gives the larger result, the least of the three principal strain coefficients is −3.2 pC/N.", "A run warned that its k-mesh is coarse for the Berry phase, since the states at two neighbouring points overlap by only 0.64. So e and the figures that follow from it may be off, by an amount that we haven't tested."]}, "run_times": {"this_property": ["r²SCAN+rVV10 finite-difference Γ-point phonons with their ground state (5 atoms, 392 k-points): 38 s on 16 vCPUs (AMD EPYC).", "r²SCAN DFPT permittivity and Born charges with their ground state (5 atoms, 392 k-points, further k-points of its own for the field's response): 62 s on 16 vCPUs (AMD EPYC).", "r²SCAN+rVV10 single point with Berry-phase polarisation, 5 runs (5 atoms, 12×12×12 k-mesh): 13 to 32 s each on 16 vCPUs (AMD EPYC), summing to 1.9 min.", "Together these used 57 vCPU-minutes."]}}